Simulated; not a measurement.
{"formula": "Rb3PaV2Te6", "space_group": "C2/m", "property": "effective masses", "method": {"name": "r²SCAN+rVV10 without spin–orbit coupling or phonons, as the bare bands' conductivity masses, averaged over each edge's carriers at 300 K", "program": "The DFT code and BoltzTraP2 26.3.1"}, "notes": ["A carrier's mass is the harmonic mean over directions.", "The distance to the next band is the least at one k-point, among the states within 0.1 eV of the edge.", "A density-of-states mass is that of one band with both spins which would hold as many carriers.", "The moments are held in their order, which a real crystal may have lost at 300 K. Another order, even of nearly the same energy, can halve or double a heavy mass.", "Values are capped at 50 mₑ. A heavier mass is only rough, and the interpolation's noise can make it far too light.", "In reality an actinide's 5f bands are much changed by spin–orbit coupling and by correlation, which are left out, so the figures for any edge that is made of them are only a rough guide.", "Coordinates of k are in the reciprocal axes of the conventional cell.", "The remaining notes are on the crystal's structure and ground state.", "Few compounds of Pa have been made, so a missing competing phase is likelier than usual.", "A partly filled 5f shell has several states in r²SCAN, and a calculation can end in one that is up to 0.1 eV per atom above the lowest, with another gap and another ranking of the magnetic orders.", "With moments on an open 5f shell, the gap in r²SCAN+rVV10 was typically one to two thirds of HSE06's in our tests, both without spin–orbit coupling, which may narrow them.", "r²SCAN+rVV10 can choose the wrong magnetic order, or give one to a crystal that really has none."], "caution": "Some of these results are doubtful; see the notes after them.", "structure": {"cell": {"a": 7.369, "b": 12.75, "c": 8.804, "beta": 106.23}, "sites": [["Rb", "2a", 0, 0, 0], ["Rb", "4g", 0, 0.3379, 0], ["Pa", "2d", 0, 0.5, 0.5], ["V", "4h", 0, 0.1671, 0.5], ["Te", "4i", 0.214, 0, 0.6884], ["Te", "8j", 0.2378, 0.3258, 0.6905]], "relaxed_in": "r²SCAN+rVV10", "starting_structure": "a calculated one from the Alexandria database"}, "values": {"electron_mass_mₑ": "over 50", "electron_masses_by_direction_mₑ": {"along a": "over 50", "along b": "over 50", "normal to the ab plane": "over 50"}, "electron_density_of_states_mass_mₑ": 14, "effective_density_of_conduction_states_at_300_K_per_cm3": 1.3e+21, "conduction_bottom_at": "zone-boundary point k = (0, 0, 0.5)", "distance_to_the_next_conduction_band_of_its_spin_eV": 0.22, "distance_to_the_conduction_bottom_of_the_other_spin_eV": 0.34, "hole_mass_mₑ": 15, "hole_masses_by_direction_mₑ": {"along c": 9.8, "normal to the bc plane": 19, "along b": 23}, "hole_density_of_states_mass_mₑ": 11, "effective_density_of_valence_states_at_300_K_per_cm3": 8.8e+20, "valence_top_at": "near k = (0, 0.45, 0.5)", "distance_to_the_next_valence_band_of_its_spin_eV": 0.0, "distance_to_the_valence_top_of_the_other_spin_eV": 0.55}, "ground_state": {"method": "r²SCAN+rVV10", "program": "dft", "energy_above_hull_meV_per_atom": 0, "magnetic_order": "ferromagnetic", "kind_of_order_is_decided_in_this_method": false}, "notes_on_the_results": {"notes": ["The conduction band comes within 0.02 eV of its bottom at a point near k = (0, 0.45, 0.5) too.", "Electrons, whose edge lies at the zone-boundary point k = (0, 0, 0.5): 270 mₑ along a, 300 along b and 1200 normal to the ab plane, with a harmonic mean of 380. Their band comes within 0.02 eV of that edge at a point near k = (0, 0.45, 0.5), where the gap counts as direct. Their density-of-states mass, that of one band with both spins which would hold as many carriers as all their valleys do, is 14.2 mₑ. At the edge's own wavevector, the next band of its spin lies 0.23 eV higher. Among the states within 0.1 eV of the edge, that vertical distance falls to about 0.22 eV. The other spin's edge lies about 0.34 eV higher.", "HSE06 puts the conduction bottom at zone-boundary point k = (0.5, 0.5, 0), so the electrons' masses may differ from these.", "HSE06 puts the valence top at zone-boundary point k = (0.5, 0.5, 0), so the holes' masses may differ from these.", "The gap of these bands, 0.66 eV, is well under HSE06's, 1.90, so their edges may be other states than the real ones, or have other shapes.", "The remaining notes are on the crystal's structure and ground state.", "The ground state's moments on protactinium are the spins alone, without the orbital moments that spin–orbit coupling brings. The real moments on protactinium, and their order, may be quite different, or they may vanish.", "The magnetic order is undecided, since the lowest states are too close to rank with confidence."], "on_the_method": {"known_error": "We have no test on magnets or on bands as narrow as its electrons' and holes', whose masses depend strongly on the functional, and whose real carriers often hop as small polarons."}}, "run_times": {"this_property": ["r²SCAN+rVV10 single point with band energies, 5 runs (12 atoms, 100 k-points, spin-polarised): from 18 s (bands at 1 k-point) to 1.7 min (bands at 320 k-points) on 16 vCPUs (Intel Xeon), summing to 5.2 min.", "BoltzTraP2, band interpolation and Boltzmann transport (12 atoms, 17 bands, 198 irreducible k-points): 6 s on 4 vCPUs (AMD EPYC).", "Together these used 83 vCPU-minutes."]}}